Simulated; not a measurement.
{"series": "A free film of α-PbO₂-type (Pbcn) GeO2 with (001) faces, 6 layers of cations thick, in a 2×1 cell, at its crystal's own lattice, with both faces ended alike", "what_changes": "the ending", "about": "These values are gathered from the members' own records, and the series may have further members that aren't given here. A pair of members is compared in the methods that have both. The methods disagree on it if two put it in opposite orders, each by more than any stated margin, and it's otherwise too close to tell if one is within that margin. Signs are counted likewise. A percentage is null where the mean size is within the margin. Agreement between methods doesn't show that they're right.", "quantities": [{"quantity": "the mean surface energy of its two faces, against free H2O at 0 K, in J/m²", "methods_and_checks": ["Single points, in VASP unless another code is named, on r²SCAN+rVV10 structures that the learned potential PET-MAD searched, at 0 K with static nuclei. One-shot HSE06 is HSE06's energy and levels on r²SCAN+rVV10's orbitals, without self-consistency. r²SCAN+rVV10's adsorption energies of water, with no vibrations, against 10 heats measured on oxides' powders: 39% off on average (our mark is 25%), and 10 are too large in size; the changes between them are 59% off (mark 50%), and 26 of 33 go the right way. This missed our marks. r²SCAN+rVV10's adsorption energies of water and ammonia, with no vibrations, against 6 from thermal desorption off single faces of TiO2 and MgO: 24% off on average (our mark is 25%), and 5 are too large in size; the changes between them are 40% off (mark 50%), and 6 of 6 go the right way. This met our marks. r²SCAN+rVV10's surface energies with water, against 7 measured on powders: 62% off on average (our mark is 25%), and 0 are too large in size; the changes between them are 92% off (mark 50%), and 13 of 17 go the right way. This missed our marks. A search with twice the effort, from another seed, found a lower form, by over 0.02 J/m², in 3 of 34 films with an ending or moved ions that keep their phase. The largest gain was 0.09 J/m², or 8% of their mean surface energy. The records give the forms so found, but a film with no such start may have missed as much."], "members": [{"member": "2 × (H2O taken up) on each face", "r²SCAN+rVV10": 0.605, "r²SCAN": 0.445, "PBEsol": 0.312, "LDA": 0.287, "one-shot HSE06": 0.453}, {"member": "5 × (H2O taken up) on each face", "note": "Some of its molecules are on no cation, and its levels depend on how those are turned, so they aren't compared.", "r²SCAN+rVV10": -0.702, "r²SCAN": -0.695, "PBEsol": -0.864, "LDA": -1.392, "one-shot HSE06": -0.502}], "agreement": {"margin": 0.02, "all methods": {"on_each_member's_sign": {"agree": 2, "disagree": 0}, "on_each_pair's_order": {"agree": 1, "disagree": 0}}, "r²SCAN against r²SCAN+rVV10": {"on_each_member's_sign": {"agree": 2, "disagree": 0}, "on_each_pair's_order": {"agree": 1, "disagree": 0}, "mean_difference": -0.0765, "mean_absolute_difference_as_percent_of_the_mean_size": 12.8, "mean_absolute_difference_in_changes_between_members_as_percent_of_their_mean_size": 12.8}, "PBEsol against r²SCAN+rVV10": {"on_each_member's_sign": {"agree": 2, "disagree": 0}, "on_each_pair's_order": {"agree": 1, "disagree": 0}, "mean_difference": -0.228, "mean_absolute_difference_as_percent_of_the_mean_size": 34.8, "mean_absolute_difference_in_changes_between_members_as_percent_of_their_mean_size": 10.0}, "LDA against r²SCAN+rVV10": {"on_each_member's_sign": {"agree": 2, "disagree": 0}, "on_each_pair's_order": {"agree": 1, "disagree": 0}, "mean_difference": -0.504, "mean_absolute_difference_as_percent_of_the_mean_size": 77.1, "mean_absolute_difference_in_changes_between_members_as_percent_of_their_mean_size": 28.5}, "one-shot HSE06 against r²SCAN+rVV10": {"on_each_member's_sign": {"agree": 2, "disagree": 0}, "on_each_pair's_order": {"agree": 1, "disagree": 0}, "mean_difference": 0.024, "mean_absolute_difference_as_percent_of_the_mean_size": 26.9, "mean_absolute_difference_in_changes_between_members_as_percent_of_their_mean_size": 26.9}}}, {"quantity": "the film's energy over the compound's usual crystal, against free H2O at 0 K, in meV per cation", "methods_and_checks": ["Single points, in VASP unless another code is named, on r²SCAN+rVV10 structures that the learned potential PET-MAD searched, at 0 K with static nuclei. One-shot HSE06 is HSE06's energy and levels on r²SCAN+rVV10's orbitals, without self-consistency. r²SCAN+rVV10's adsorption energies of water, with no vibrations, against 10 heats measured on oxides' powders: 39% off on average (our mark is 25%), and 10 are too large in size; the changes between them are 59% off (mark 50%), and 26 of 33 go the right way. This missed our marks. r²SCAN+rVV10's adsorption energies of water and ammonia, with no vibrations, against 6 from thermal desorption off single faces of TiO2 and MgO: 24% off on average (our mark is 25%), and 5 are too large in size; the changes between them are 40% off (mark 50%), and 6 of 6 go the right way. This met our marks. r²SCAN+rVV10's surface energies with water, against 7 measured on powders: 62% off on average (our mark is 25%), and 0 are too large in size; the changes between them are 92% off (mark 50%), and 13 of 17 go the right way. This missed our marks. A search with twice the effort, from another seed, found a lower form, by over 0.02 J/m², in 3 of 34 films with an ending or moved ions that keep their phase. The largest gain was 0.09 J/m², or 8% of their mean surface energy. The records give the forms so found, but a film with no such start may have missed as much."], "members": [{"member": "2 × (H2O taken up) on each face", "r²SCAN+rVV10": 244.0, "r²SCAN": 214.8, "PBEsol": 172.4, "LDA": 159.7, "one-shot HSE06": 223.0}, {"member": "5 × (H2O taken up) on each face", "note": "Some of its molecules are on no cation, and its levels depend on how those are turned, so they aren't compared.", "r²SCAN+rVV10": -67.8, "r²SCAN": -56.9, "PBEsol": -107.9, "LDA": -240.5, "one-shot HSE06": -4.6}], "agreement": {"margin": 3.0, "all methods": {"on_each_member's_sign": {"agree": 2, "disagree": 0}, "on_each_pair's_order": {"agree": 1, "disagree": 0}}, "r²SCAN against r²SCAN+rVV10": {"on_each_member's_sign": {"agree": 2, "disagree": 0}, "on_each_pair's_order": {"agree": 1, "disagree": 0}, "mean_difference": -9.15, "mean_absolute_difference_as_percent_of_the_mean_size": 12.9, "mean_absolute_difference_in_changes_between_members_as_percent_of_their_mean_size": 12.9}, "PBEsol against r²SCAN+rVV10": {"on_each_member's_sign": {"agree": 2, "disagree": 0}, "on_each_pair's_order": {"agree": 1, "disagree": 0}, "mean_difference": -55.9, "mean_absolute_difference_as_percent_of_the_mean_size": 35.8, "mean_absolute_difference_in_changes_between_members_as_percent_of_their_mean_size": 10.1}, "LDA against r²SCAN+rVV10": {"on_each_member's_sign": {"agree": 2, "disagree": 0}, "on_each_pair's_order": {"agree": 1, "disagree": 0}, "mean_difference": -128.0, "mean_absolute_difference_as_percent_of_the_mean_size": 82.4, "mean_absolute_difference_in_changes_between_members_as_percent_of_their_mean_size": 28.4}, "one-shot HSE06 against r²SCAN+rVV10": {"on_each_member's_sign": {"agree": 2, "disagree": 0}, "on_each_pair's_order": {"agree": 1, "disagree": 0}, "mean_difference": 21.1, "mean_absolute_difference_as_percent_of_the_mean_size": 27.0, "mean_absolute_difference_in_changes_between_members_as_percent_of_their_mean_size": 27.0}}}, {"quantity": "the film's gap, in eV", "methods_and_checks": ["Single points, in VASP unless another code is named, on r²SCAN+rVV10 structures that the learned potential PET-MAD searched, at 0 K with static nuclei. One-shot HSE06 is HSE06's energy and levels on r²SCAN+rVV10's orbitals, without self-consistency. The crystals' ionisation energies in HSE06, one-shot or self-consistent, against 9 from photoemission on oxides and GaN: 7% off on average (our mark is 10%), and 3 are too large in size; the changes between them are 71% off (mark 50%), and 24 of 27 go the right way. This missed our marks. A search with twice the effort, from another seed, found a lower form, by over 0.02 J/m², in 3 of 34 films with an ending or moved ions that keep their phase. The largest gain was 0.09 J/m², or 8% of their mean surface energy. The records give the forms so found, but a film with no such start may have missed as much. With hydrogen on the faces, the levels depend on which of several nearly tied arrangements is lowest. In 33 of our first 94 watered films with several forms, those within 0.1 eV of each other differed by over 0.5 eV in the vacuum's step, and by up to 1.9 eV, or 30% of an ionisation energy. One-shot gaps are wider than self-consistent ones by 10% in TiO2, 32% in CeO2, and within 5% of them in our other compounds that had both."], "members": [{"member": "2 × (H2O taken up) on each face", "r²SCAN+rVV10": 2.61, "one-shot HSE06": 3.81}, {"member": "5 × (H2O taken up) on each face", "note": "Some of its molecules are on no cation, and its levels depend on how those are turned, so they aren't compared."}, {"member": "2 × (HF taken up) on each face", "r²SCAN+rVV10": 2.55, "one-shot HSE06": 3.77}], "agreement": {"margin": 0.05, "one-shot HSE06 against r²SCAN+rVV10": {"on_each_member's_sign": {"agree": 2, "disagree": 0}, "on_each_pair's_order": {"agree": 0, "disagree": 0, "too_close_to_tell": 1}, "mean_difference": 1.21, "mean_absolute_difference_as_percent_of_the_mean_size": 46.9, "mean_absolute_difference_in_changes_between_members_as_percent_of_their_mean_size": 33.3}}}, {"quantity": "the crystal's ionisation energy through the film's faces, as their mean, in eV", "methods_and_checks": ["Single points, in VASP unless another code is named, on r²SCAN+rVV10 structures that the learned potential PET-MAD searched, at 0 K with static nuclei. One-shot HSE06 is HSE06's energy and levels on r²SCAN+rVV10's orbitals, without self-consistency. The crystals' ionisation energies in HSE06, one-shot or self-consistent, against 9 from photoemission on oxides and GaN: 7% off on average (our mark is 10%), and 3 are too large in size; the changes between them are 71% off (mark 50%), and 24 of 27 go the right way. This missed our marks. A search with twice the effort, from another seed, found a lower form, by over 0.02 J/m², in 3 of 34 films with an ending or moved ions that keep their phase. The largest gain was 0.09 J/m², or 8% of their mean surface energy. The records give the forms so found, but a film with no such start may have missed as much. With hydrogen on the faces, the levels depend on which of several nearly tied arrangements is lowest. In 33 of our first 94 watered films with several forms, those within 0.1 eV of each other differed by over 0.5 eV in the vacuum's step, and by up to 1.9 eV, or 30% of an ionisation energy. One-shot gaps are wider than self-consistent ones by 10% in TiO2, 32% in CeO2, and within 5% of them in our other compounds that had both."], "members": [{"member": "2 × (H2O taken up) on each face", "r²SCAN+rVV10": 7.62, "one-shot HSE06": 8.46}, {"member": "5 × (H2O taken up) on each face", "note": "Some of its molecules are on no cation, and its levels depend on how those are turned, so they aren't compared."}, {"member": "2 × (HF taken up) on each face", "r²SCAN+rVV10": 8.61, "one-shot HSE06": 9.46}], "agreement": {"margin": 0.05, "one-shot HSE06 against r²SCAN+rVV10": {"on_each_member's_sign": {"agree": 2, "disagree": 0}, "on_each_pair's_order": {"agree": 1, "disagree": 0}, "mean_difference": 0.845, "mean_absolute_difference_as_percent_of_the_mean_size": 10.4, "mean_absolute_difference_in_changes_between_members_as_percent_of_their_mean_size": 1.0}}}, {"quantity": "the energy of the change from the bare film, against free H2O at 0 K, in eV for each (H2O taken up)", "methods_and_checks": ["Single points, in VASP unless another code is named, on r²SCAN+rVV10 structures that the learned potential PET-MAD searched, at 0 K with static nuclei. One-shot HSE06 is HSE06's energy and levels on r²SCAN+rVV10's orbitals, without self-consistency. r²SCAN+rVV10's adsorption energies of water, with no vibrations, against 10 heats measured on oxides' powders: 39% off on average (our mark is 25%), and 10 are too large in size; the changes between them are 59% off (mark 50%), and 26 of 33 go the right way. This missed our marks. r²SCAN+rVV10's adsorption energies of water and ammonia, with no vibrations, against 6 from thermal desorption off single faces of TiO2 and MgO: 24% off on average (our mark is 25%), and 5 are too large in size; the changes between them are 40% off (mark 50%), and 6 of 6 go the right way. This met our marks. r²SCAN+rVV10's surface energies with water, against 7 measured on powders: 62% off on average (our mark is 25%), and 0 are too large in size; the changes between them are 92% off (mark 50%), and 13 of 17 go the right way. This missed our marks. A search with twice the effort, from another seed, found a lower form, by over 0.02 J/m², in 3 of 34 films with an ending or moved ions that keep their phase. The largest gain was 0.09 J/m², or 8% of their mean surface energy. The records give the forms so found, but a film with no such start may have missed as much."], "members": [{"member": "2 × (H2O taken up) on each face", "r²SCAN+rVV10": -1.602, "r²SCAN": -1.399, "PBEsol": -1.311, "LDA": -1.835, "one-shot HSE06": -1.085}, {"member": "5 × (H2O taken up) on each face", "note": "Some of its molecules are on no cation, and its levels depend on how those are turned, so they aren't compared.", "r²SCAN+rVV10": -1.389, "r²SCAN": -1.211, "PBEsol": -1.197, "LDA": -1.694, "one-shot HSE06": -0.98}], "agreement": {"margin": 0.03, "all methods": {"on_each_member's_sign": {"agree": 2, "disagree": 0}, "on_each_pair's_order": {"agree": 1, "disagree": 0}}, "r²SCAN against r²SCAN+rVV10": {"on_each_member's_sign": {"agree": 2, "disagree": 0}, "on_each_pair's_order": {"agree": 1, "disagree": 0}, "mean_difference": 0.191, "mean_absolute_difference_as_percent_of_the_mean_size": 12.7, "mean_absolute_difference_in_changes_between_members_as_percent_of_their_mean_size": 11.7}, "PBEsol against r²SCAN+rVV10": {"on_each_member's_sign": {"agree": 2, "disagree": 0}, "on_each_pair's_order": {"agree": 1, "disagree": 0}, "mean_difference": 0.242, "mean_absolute_difference_as_percent_of_the_mean_size": 16.1, "mean_absolute_difference_in_changes_between_members_as_percent_of_their_mean_size": 46.5}, "LDA against r²SCAN+rVV10": {"on_each_member's_sign": {"agree": 2, "disagree": 0}, "on_each_pair's_order": {"agree": 1, "disagree": 0}, "mean_difference": -0.269, "mean_absolute_difference_as_percent_of_the_mean_size": 18.0, "mean_absolute_difference_in_changes_between_members_as_percent_of_their_mean_size": 33.8}, "one-shot HSE06 against r²SCAN+rVV10": {"on_each_member's_sign": {"agree": 2, "disagree": 0}, "on_each_pair's_order": {"agree": 1, "disagree": 0}, "mean_difference": 0.463, "mean_absolute_difference_as_percent_of_the_mean_size": 31.0, "mean_absolute_difference_in_changes_between_members_as_percent_of_their_mean_size": 50.7}}}, {"quantity": "the mean surface stress, in N/m", "methods_and_checks": ["Single points, in VASP unless another code is named, on r²SCAN+rVV10 structures that the learned potential PET-MAD searched, at 0 K with static nuclei. One-shot HSE06 is HSE06's energy and levels on r²SCAN+rVV10's orbitals, without self-consistency. It hasn't been checked against measurements. A search with twice the effort, from another seed, found a lower form, by over 0.02 J/m², in 3 of 34 films with an ending or moved ions that keep their phase. The largest gain was 0.09 J/m², or 8% of their mean surface energy. The records give the forms so found, but a film with no such start may have missed as much."], "members": [{"member": "2 × (H2O taken up) on each face", "r²SCAN+rVV10": 1.14}, {"member": "5 × (H2O taken up) on each face", "note": "Some of its molecules are on no cation, and its levels depend on how those are turned, so they aren't compared.", "r²SCAN+rVV10": -2.75}, {"member": "2 × (HF taken up) on each face", "r²SCAN+rVV10": 1.68}]}]}